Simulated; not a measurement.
{"subject": "4H-SiC with As on 1.56% of the Si sites (7.6×10²⁰ cm⁻³)", "series": ["Dopants on 1.56% of the Si sites of 4H-SiC (7.6×10²⁰ cm⁻³)", "As on Si in 4H-SiC"], "host": {"name": "4H-SiC", "space_group": "P6_3mc", "conventional_vectors_ang": {"a": [1.539, -2.665, 0.0], "b": [-3.078, 0.0, 0.0], "c": [0.0, 0.0, -10.077]}, "about": "Its lattice was relaxed beforehand in our DFT code, with r²SCAN.", "conduction_edge_at": "M", "valence_edge_at": "Γ"}, "cell": {"about": "One neutral dopant in a periodic cell with the undoped lattice, so the dopants form an ordered array, all of them substitutional, with no pairs, clusters or compensating defects. It doesn't show whether so much can be dissolved, or how much of it would be active in a real sample. In particular, one neutral dopant can't form a negative DX centre by taking another's electron.", "formula": "Si63C64As", "nearest_dopants_apart_ang": 10.1, "vectors_ang": [[0.0, 0.0, 10.077], [12.311, 0.0, 0.0], [-6.156, 10.662, 0.0]]}, "structure": {"method": "r²SCAN in VASP 6.6.1 (our patched build), on a k-mesh of 3×3×3, through Γ, with our own optimiser. PBEsol first relaxed 12 starts with no symmetry in a cell of 72 atoms: the dopant on each of the 2 distinct sites, and on the best one or two, with its neighbours moved out or in, with a bond broken in either of two ways, and shaken. r²SCAN then relaxed the lowest few there, each with the symmetry that it nearly had, and the best once more with no symmetry and a bond stretched. The lowest, and up to three others that might be lower at this concentration, were then relaxed in this cell. A form with less symmetry is taken only if it's lower by about 0.03 eV. In r²SCAN, a dopant whose valence differs from the replaced atom's began with a moment, and unless one is given lost it, or was lower without it. A hybrid's own relaxation, which wasn't run, might trap a carrier that this leaves free.", "site": "Si 2a, beside 4 C (quasi-cubic)", "point_group": "3m", "keeps_the_site's_symmetry": true, "dopant's_move_ang": 0.01, "bonds_ang": ["C 1.929", "C 1.929", "C 1.929", "C 1.932"], "the_replaced_atom's_bonds_ang": ["C 1.883", "C 1.883", "C 1.883", "C 1.889"], "atoms_near_the_dopant_ang": ["As 0.000 0.000 0.000", "C 0.000 -1.819 -0.644", "C -1.575 0.909 -0.644", "C 1.575 0.909 -0.644", "C 0.000 0.000 1.932", "Si -1.544 2.694 0.002", "Si 1.561 -2.684 0.002", "Si 3.105 -0.010 0.002", "Si 1.544 2.694 0.002", "Si -3.105 -0.010 0.002", "Si -1.561 -2.684 0.002", "Si -1.562 -0.902 2.530", "Si 1.562 -0.902 2.530", "Si 0.000 1.803 2.530", "Si 0.000 -1.789 -2.552", "Si -1.549 0.895 -2.552", "Si 1.549 0.895 -2.552", "C 0.000 0.000 -3.147", "C -1.539 2.666 1.884", "C 1.540 -2.666 1.884", "C 3.079 0.000 1.884", "C 3.078 -1.777 -0.632", "C 1.539 2.666 1.884", "C 0.000 3.555 -0.632", "C -3.079 0.000 1.884", "C -3.079 -1.777 -0.632", "C -1.540 -2.666 1.884"], "other_forms": [{"energy_over_it_eV": 0.03, "site": "Si 2b, beside 4 C (hexagonal)", "point_group": "3m", "keeps_the_site's_symmetry": true, "dopant's_move_ang": 0.01, "bonds_ang": ["C 1.930", "C 1.930", "C 1.930", "C 1.940"]}], "notes": ["Another site or form lies close, and the other methods might prefer it."]}, "lattice_strain": {"method": "r²SCAN in VASP 6.6.1 (our patched build): the doped cell's stress, less the undoped cell's and corrected for the plane waves' cutoff and the forces left on its atoms, over the host's stiffness. This is the strain that would free the cell, to first order, averaged over the dopant's orientations. It includes the free carriers' own effect. The bands below are at the undoped lattice, and the gap's further change is the undoped host's under this strain, in r²SCAN.", "known_error": "Against measured lattices, for 17 dopants in Si, Ge, diamond, GaAs, GaSb and two oxides, the median error in the strain over the dopants' density was 0.25 Å³, or 9%, with every sign right, which passed our check. In those oxides, Nb's in SrTiO₃ was 1% too large, and Sn's in In₂O₃ 37% too small. It has no layered host.", "mean_linear_strain_percent": 0.072, "by_axis_percent": {"across c": 0.07, "along c": 0.078}, "linear_strain_over_the_dopants'_density_ang3": 0.96, "gap's_further_change_eV": -0.002}, "bands": {"method": "Each method is a self-consistent run in VASP 6.6.1 (our patched build) on the structure above, with a Gaussian smearing of 0.08 eV and no spin–orbit coupling. Our own script unfolds its orbitals by projecting them on the host's Bloch states. A doped cell's band edge is where most of the weight of the host's edge state has gone, so the dopant's own states may lie in the gap beyond it. Where the dopant splits degenerate states, an edge or valley is the mean of those that fold onto one k-point of the cell. Changes are from the same cell with no dopant, and an edge's own shift is against the mean potential at the cores of the host's atoms beyond the dopant's neighbours. A share on an atom is that of the weight within all the atoms' spheres. Carriers count as free where over half of their orbital (or 35%, if that gives a whole number of them) lies on the host's few states nearest the edge, or nearly all on its nearest dozen, and the edge itself holds some. Two filled orbitals that share one such state evenly count as one. The plane waves reach 430 eV, with the PAW files As_GW, C_GW and Si_GW. The undoped host's Fermi surface for that many carriers comes from fine k-meshes of its primitive cell, in the same method, at 0 K, and gives the rigid bands' values. The unfolded band's shift and slope at 2 pairs of k-points then give the values with the dopant, and those with the same carriers in a uniform background in its place. Those points lie away from the array's Bragg planes, on HSE06's surface for the nearest of 0.5, 1, 2 or 3 carriers in the cell. An ordered array also slows an orbital just by mixing in the host's states that it folds nearby, as a random alloy wouldn't. So the slope is divided by that which the same mixture of up to 14 of the nearest would have in the rigid bands. The Fermi level and the edges keep the array's repulsion between those states, except among nearly level ones, whose mean is taken. The optical mass is ne²/ε₀ωp², with ωp unscreened, so a measured plasma edge lies lower by about √ε∞. It has no enhancement by phonons. None of these functionals has the carriers' dynamical screening, which narrows a real doped crystal's gap, and only the hybrid has part of their exchange. The array folds host states near the conduction edge onto each other, and the dopant's self-consistent potential mixes them. The scattering potential is the root-mean-square matrix element between those that first become nearly level, about 0.00 eV from the edge and 1.18 Å⁻¹ apart, times the cell's volume. Where a second band is nearly level at the same wavevector, the mean includes the element with it too, which may be zero by symmetry. In the Born approximation the rate of scattering between them goes as its square. It isn't a mobility, and says nothing of scattering between other states. It's left out where the dopant mixes them strongly with further levels.", "known_error": "The masses missed our check against measured plasma energies: for 10 pairs of host and dopant, HSE06's median error was 32%, and the meta-GGAs' 19 to 34%. In HSE06, Mo in In₂O₃ got no mass, and counts as a miss. P in Ge was within 1%, Sn in In₂O₃ about 10% too light, C in GaAs 45% too heavy, and Nb in SrTiO₃ 65% too light. Two labs' masses for Al in ZnO themselves differ by a factor of 1.8. The rise of the absorption edge, or of the Fermi level over the valence edge, missed our check: for 10 donors in oxides and GaN, HSE06's was always above the measured one, by a median of 0.24 eV, or 82%, and the meta-GGAs' by 0.23 to 0.29 eV. It had the right order in 39 of the 41 pairs of one lab's samples that differ by over 0.05 eV. The gap's narrowing by carriers missed our check: for Si in β-Ga₂O₃ and Zn in GaAs, HSE06 gave only about 12% of that inferred from measurements, and the meta-GGAs about 5%. In our tests on F in ZnO and Al in Si, a cutoff of 620 eV with finer grids moved the meta-GGAs' change of gap, Fermi level and mass by at most 1%. For Al in 54 atoms of Si, a finer k-mesh moved HSE06's by 3%, 1% and under 1%. The array's shape matters. For 147 dopants in two shapes of cell, scaled to one concentration, r²SCAN's change of gap differed by a median of 0.012 eV (28% of it), and for one in ten by over 0.04 eV, or more than its own size. Between two shapes of cell, for 120 donors and acceptors in r²SCAN, the dopant's effect on the Fermi level differed by a median of 0.006 eV (2% of its depth), and for one in ten by over 0.04 eV (9%). Its effect on the mass differed by under 4% of the mass for nine in ten.", "HSE06, a screened hybrid": {"k_mesh": "2×2×2, shifted off Γ", "spin": "It was run without spin.", "outcome": "Each dopant gives 1 free electron to the host's conduction band, or 7.6×10²⁰ cm⁻³.", "undoped_gap_eV": 3.136, "gap_change_eV": -0.044, "conduction_edge": {"shift_eV": -0.067, "weight_kept_percent": 86, "on_the_dopant_percent": 3.1, "split_between": [{"shift_eV": -0.121, "weight_percent": 21}, {"shift_eV": -0.046, "weight_percent": 76}]}, "valence_edge": {"shift_eV": -0.023, "weight_kept_percent": 99, "on_the_dopant_percent": 0.2}, "free_electrons": {"with_the_dopant": {"fermi_level_above_the_conduction_edge_eV": 0.275, "fermi_level_above_the_valence_edge_eV": 3.367, "optical_mass_in_electron_masses": 0.432, "unscreened_plasma_energy_eV": 1.55}, "undoped_in_a_uniform_background": {"gap_change_eV": -0.026, "fermi_level_above_the_conduction_edge_eV": 0.291, "optical_mass_in_electron_masses": 0.407, "unscreened_plasma_energy_eV": 1.6}, "undoped_with_rigid_bands": {"fermi_level_above_the_conduction_edge_eV": 0.288, "optical_mass_in_electron_masses": 0.411, "optical_mass_by_axis": {"across c": 0.364, "along c": 0.557}, "unscreened_plasma_energy_eV": 1.59, "states_at_the_fermi_level_per_eV_cm3": 5.6e+21}}, "band_at_the_fermi_surface": {"slope_over_the_undoped_band's": 0.95, "at_each_pair_of_k_points": [0.92, 0.97], "with_only_the_seven_nearest_put_down_to_the_array": 0.95, "with_the_array's_own_slowing": 0.96, "weight_kept_percent": 97, "on_the_dopant_percent": 5.8, "mostly_in_its_shell": "s", "on_the_replaced_atom_when_undoped_percent": 1.0}}, "r²SCAN, a meta-GGA": {"k_mesh": "4×4×4, shifted off Γ", "spin": "It was run without spin.", "outcome": "Each dopant gives 1 free electron to the host's conduction band, or 7.6×10²⁰ cm⁻³.", "undoped_gap_eV": 2.605, "gap_change_eV": -0.031, "conduction_edge": {"shift_eV": -0.054, "weight_kept_percent": 89, "on_the_dopant_percent": 3.3, "split_between": [{"shift_eV": -0.099, "weight_percent": 24}, {"shift_eV": -0.033, "weight_percent": 73}]}, "valence_edge": {"shift_eV": -0.024, "weight_kept_percent": 99, "on_the_dopant_percent": 0.2}, "free_electrons": {"with_the_dopant": {"fermi_level_above_the_conduction_edge_eV": 0.274, "fermi_level_above_the_valence_edge_eV": 2.848, "optical_mass_in_electron_masses": 0.455, "unscreened_plasma_energy_eV": 1.51}, "undoped_in_a_uniform_background": {"gap_change_eV": -0.006, "fermi_level_above_the_conduction_edge_eV": 0.29, "optical_mass_in_electron_masses": 0.419, "unscreened_plasma_energy_eV": 1.58}, "undoped_with_rigid_bands": {"fermi_level_above_the_conduction_edge_eV": 0.29, "optical_mass_in_electron_masses": 0.419, "optical_mass_by_axis": {"across c": 0.374, "along c": 0.554}, "unscreened_plasma_energy_eV": 1.58, "states_at_the_fermi_level_per_eV_cm3": 5.7e+21}, "rigid_bands'_change_with_spin_orbit_coupling": {"fermi_level's_depth_eV": 0.0, "optical_mass_percent": 0}}, "band_at_the_fermi_surface": {"slope_over_the_undoped_band's": 0.92, "at_each_pair_of_k_points": [0.91, 0.93], "with_only_the_seven_nearest_put_down_to_the_array": 0.9, "with_the_array's_own_slowing": 0.92, "weight_kept_percent": 97, "on_the_dopant_percent": 6.3, "mostly_in_its_shell": "s", "on_the_replaced_atom_when_undoped_percent": 0.9}}, "TASK, a meta-GGA made for band gaps": {"k_mesh": "4×4×4, shifted off Γ", "spin": "It was run without spin.", "outcome": "Each dopant gives 1 free electron to the host's conduction band, or 7.6×10²⁰ cm⁻³.", "undoped_gap_eV": 2.955, "gap_change_eV": -0.044, "conduction_edge": {"shift_eV": -0.068, "weight_kept_percent": 93, "on_the_dopant_percent": 3.3, "split_between": [{"shift_eV": -0.113, "weight_percent": 27}, {"shift_eV": -0.049, "weight_percent": 65}]}, "valence_edge": {"shift_eV": -0.024, "weight_kept_percent": 99, "on_the_dopant_percent": 0.2}, "free_electrons": {"with_the_dopant": {"fermi_level_above_the_conduction_edge_eV": 0.313, "fermi_level_above_the_valence_edge_eV": 3.224, "optical_mass_in_electron_masses": 0.44, "unscreened_plasma_energy_eV": 1.54}, "undoped_in_a_uniform_background": {"gap_change_eV": -0.02, "fermi_level_above_the_conduction_edge_eV": 0.337, "optical_mass_in_electron_masses": 0.406, "unscreened_plasma_energy_eV": 1.6}, "undoped_with_rigid_bands": {"fermi_level_above_the_conduction_edge_eV": 0.336, "optical_mass_in_electron_masses": 0.406, "optical_mass_by_axis": {"across c": 0.372, "along c": 0.494}, "unscreened_plasma_energy_eV": 1.6, "states_at_the_fermi_level_per_eV_cm3": 5.2e+21}}, "band_at_the_fermi_surface": {"slope_over_the_undoped_band's": 0.92, "at_each_pair_of_k_points": [0.9, 0.94], "with_only_the_seven_nearest_put_down_to_the_array": 0.9, "with_the_array's_own_slowing": 0.92, "weight_kept_percent": 96, "on_the_dopant_percent": 6.3, "mostly_in_its_shell": "s", "on_the_replaced_atom_when_undoped_percent": 0.9}, "scattering_potential_for_electrons_eV_ang3": 28.0}, "LAK, a meta-GGA made for gaps and bonding": {"k_mesh": "4×4×4, shifted off Γ", "spin": "It was run without spin.", "outcome": "Each dopant gives 1 free electron to the host's conduction band, or 7.6×10²⁰ cm⁻³.", "undoped_gap_eV": 3.008, "gap_change_eV": -0.044, "conduction_edge": {"shift_eV": -0.067, "weight_kept_percent": 89, "on_the_dopant_percent": 3.5, "split_between": [{"shift_eV": -0.112, "weight_percent": 25}, {"shift_eV": -0.045, "weight_percent": 72}]}, "valence_edge": {"shift_eV": -0.023, "weight_kept_percent": 99, "on_the_dopant_percent": 0.2}, "free_electrons": {"with_the_dopant": {"fermi_level_above_the_conduction_edge_eV": 0.268, "fermi_level_above_the_valence_edge_eV": 3.233, "optical_mass_in_electron_masses": 0.46, "unscreened_plasma_energy_eV": 1.51}, "undoped_in_a_uniform_background": {"gap_change_eV": -0.019, "fermi_level_above_the_conduction_edge_eV": 0.285, "optical_mass_in_electron_masses": 0.43, "unscreened_plasma_energy_eV": 1.56}, "undoped_with_rigid_bands": {"fermi_level_above_the_conduction_edge_eV": 0.284, "optical_mass_in_electron_masses": 0.432, "optical_mass_by_axis": {"across c": 0.387, "along c": 0.563}, "unscreened_plasma_energy_eV": 1.55, "states_at_the_fermi_level_per_eV_cm3": 5.8e+21}}, "band_at_the_fermi_surface": {"slope_over_the_undoped_band's": 0.94, "at_each_pair_of_k_points": [0.9, 0.96], "with_only_the_seven_nearest_put_down_to_the_array": 0.93, "with_the_array's_own_slowing": 0.94, "weight_kept_percent": 97, "on_the_dopant_percent": 6.5, "mostly_in_its_shell": "s", "on_the_replaced_atom_when_undoped_percent": 1.0}}, "agreement": "The methods agree on the number of free carriers. At the undoped lattice the gap narrows in HSE06, r²SCAN, TASK and LAK. Against the rigid bands', the optical mass changes by no more than 8% in HSE06 and LAK, and rises in r²SCAN and TASK. That difference may be due to the correction for the array, rather than to the functionals."}, "run_times": ["PBEsol relaxation of a doped cell in VASP, 12 runs (72 atoms): 105 to 437 s each on 8 vCPUs (AMD EPYC, Intel Xeon).", "r²SCAN relaxation of a doped cell in VASP, 5 runs (72 to 128 atoms): 418 to 2,039 s each on 32 vCPUs (AMD EPYC).", "r²SCAN bands of the doped cell in VASP (128 atoms): 1,019 s on 32 vCPUs (Intel Xeon).", "r²SCAN stress of the doped cell in VASP (128 atoms): 806 s on 32 vCPUs (AMD EPYC).", "r²SCAN stress of the undoped cell in VASP (128 atoms): 677 s on 32 vCPUs (AMD EPYC).", "r²SCAN bands of the undoped cell in VASP (128 atoms): 882 s on 32 vCPUs (AMD EPYC).", "r²SCAN bands of the undoped cell with carriers in a uniform background in VASP (128 atoms): 900 s on 32 vCPUs (AMD EPYC).", "TASK bands of the doped cell in VASP (128 atoms): 1,083 s on 32 vCPUs (AMD EPYC).", "TASK bands of the undoped cell in VASP (128 atoms): 765 s on 32 vCPUs (AMD EPYC).", "TASK bands of the undoped cell with carriers in a uniform background in VASP (128 atoms): 817 s on 32 vCPUs (AMD EPYC).", "LAK bands of the doped cell in VASP (128 atoms): 885 s on 32 vCPUs (AMD EPYC).", "LAK bands of the undoped cell in VASP (128 atoms): 744 s on 32 vCPUs (Intel Xeon).", "LAK bands of the undoped cell with carriers in a uniform background in VASP (128 atoms): 855 s on 32 vCPUs (AMD EPYC).", "HSE06 bands of the doped cell in VASP (128 atoms): 7,663 s on 32 vCPUs (AMD EPYC).", "HSE06 bands of the undoped cell in VASP (128 atoms): 5,577 s on 32 vCPUs (AMD EPYC).", "HSE06 bands of the undoped cell with carriers in a uniform background in VASP (128 atoms): 6,717 s on 32 vCPUs (AMD EPYC)."]}